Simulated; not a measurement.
{"formula": "Bi3Te2S", "space_group": "P-3m1", "property": "electric field gradients and quadrupole couplings", "method": {"name": "r²SCAN+rVV10", "program": "dft", "known_error": "In our tests on 74 crystals, 83 quadrupole couplings of various elements lay typically 10% from the measured ones, and within 25% four times in five, though small ones can be far off."}, "notes": ["The gradients are for atoms at rest. Vzz is the tensor's principal value of largest size. A coupling is the size of eQVzz/h, for the isotope's tabulated quadrupole moment Q (Stone, IAEA, INDC(NDS)-0833, 2021, and for Bi arXiv:2503.19488). A site's number counts its element's sites in the structure's order. The gradients are calculated with harder PAW data than usual, which can change the gradients at elements other than Bi by about a tenth.", "Spin–orbit coupling is left out, which can move the gradients at and beside Bi and Te. In our tests it moved some heavy elements' by next to nothing, and Bi's in Bi₂Se₃ by over half.", "The remaining notes are on the crystal's structure and ground state.", "A crystal with this formula and space group has been made, but this one began from another, predicted structure, and needn't have the same arrangement of atoms."], "caution": "Some of these results are doubtful; see the notes after them.", "structure": {"cell": {"a": 4.303, "c": 24.267}, "sites": [["Bi", "2c", 0, 0, 0.136], ["Bi", "2d", "1/3", "2/3", 0.2761], ["Bi", "2d", "1/3", "2/3", 0.5351], ["Te", "2c", 0, 0, 0.3488], ["Te", "2d", "1/3", "2/3", 0.0639], ["S", "2d", "1/3", "2/3", 0.7934]], "relaxed_in": "r²SCAN+rVV10", "starting_structure": "a guess, made by putting other elements into another crystal's structure, and relaxing or resizing it with learned potentials"}, "values": {"sites": {"Bi1": {"Vzz_1e21_V_per_m2": -2.82, "asymmetry": 0.0, "Vzz_axis": "along c", "isotope": "209Bi", "quadrupole_coupling_size_MHz": 28.8, "highest_NQR_line_MHz": 4.8}, "Bi2": {"Vzz_1e21_V_per_m2": -2.13, "asymmetry": 0.0, "Vzz_axis": "along c", "isotope": "209Bi", "quadrupole_coupling_size_MHz": 21.7, "highest_NQR_line_MHz": 3.62}, "Bi3": {"Vzz_1e21_V_per_m2": 1.81, "asymmetry": 0.0, "Vzz_axis": "along c", "isotope": "209Bi", "quadrupole_coupling_size_MHz": 18.5, "highest_NQR_line_MHz": 3.08}, "Te1": {"Vzz_1e21_V_per_m2": 0.65, "asymmetry": 0.0}, "Te2": {"Vzz_1e21_V_per_m2": -3.07, "asymmetry": 0.0}, "S": {"Vzz_1e21_V_per_m2": -0.46, "asymmetry": 0.0, "isotope": "33S", "quadrupole_coupling_size_MHz": 0.773, "highest_NQR_line_MHz": 0.386}}}, "ground_state": {"method": "r²SCAN+rVV10", "program": "dft", "energy_above_hull_meV_per_atom": 4, "magnetic_order": "none"}, "notes_on_the_results": {"notes": ["At Bi3, a coarser mesh of k-points changes the gradient by 20%.", "By Löwdin's projections, Bi1's p orbital along the axis of Vzz holds 0.84 electrons, and the two across it 0.83 each on average; Bi2's p orbital along the axis of Vzz holds 0.84 electrons, and the two across it 0.83 each on average; Bi3's p orbital along the axis of Vzz holds 1.06 electrons, and the two across it 1.02 each on average. These counts move charge from anions to cations, so they compare only between sites with like neighbours, and to about 0.03 electron. In our tests an imbalance of under 0.2 electron followed the gradient poorly.", "At Te1, Te2 and S, a coarser mesh of k-points may change the gradient by up to a quarter, or by 0.04 × 10²¹ V/m² where it is small.", "The remaining notes are on the crystal's structure and ground state.", "The ground state's bands, in r²SCAN+rVV10, touch or overlap only slightly, and that functional can close a real gap."]}, "run_times": {"this_property": ["r²SCAN+rVV10 single point with electric field gradients, 2 runs (12 atoms, 800 eV cutoff): 31 s (288 k-points) and 49 s (576 k-points) on 16 vCPUs (AMD EPYC).", "r²SCAN+rVV10 single point (12 atoms, 288 k-points): 19 s on 16 vCPUs (AMD EPYC).", "Together these used 26 vCPU-minutes."]}}